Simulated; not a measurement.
{"formula": "K2CrO4", "space_group": "Pnma", "property": "the optical frequencies, with the atoms that move in each", "method": {"name": "lattice dynamics at Γ, starting from the crystal as relaxed in vdW-DF-cx", "program": "VASP 6.6.1", "run_in": "vdW-DF-cx", "as_run": ["VASP calculated the vibrations at Γ from displacements in vdW-DF-cx, for the relaxed crystal."], "in_general": "The harmonic frequencies at the zone centre of the primitive cell are calculated in the ground state's own method and magnetic order, for a metal or an insulator. They leave out the longitudinal shift, anharmonicity and the rest of the zone, so they can't show that a crystal is stable. Against 15 or more crystals' measurements, r²SCAN's and HSE06's highest frequency was typically 2 or 3% off, more if soft. Our DFT code gives the force constants, or VASP the forces on displaced atoms, from which our own scripts take them. The scripts impose the crystal's symmetry and the acoustic sum rule, and find the modes."}, "notes": ["VASP calculated the vibrations at Γ from displacements in vdW-DF-cx, for the relaxed crystal."], "structure": {"cell": {"a": 7.657, "b": 5.875, "c": 10.377}, "sites": [["K", "4c", 0.0129, 0.25, 0.1963], ["K", "4c", 0.3366, 0.25, 0.9154], ["Cr", "4c", 0.2708, 0.25, 0.5781], ["O", "4c", 0.1992, 0.25, 0.4276], ["O", "4c", 0.4855, 0.25, 0.5811], ["O", "8d", 0.1954, 0.0211, 0.6514]], "relaxed_in": "vdW-DF-cx", "starting_structure": "a measured one from the Crystallography Open Database"}, "values": {"lowest_optical_vibration_at_Γ_in_cm⁻¹": 26, "highest_vibration_at_Γ_without_the_longitudinal_shift_in_cm⁻¹": 953}, "notes_on_the_results": {"notes": ["Optical vibrations at Γ in cm⁻¹, each with the element that has the largest share of its kinetic energy: 26 (56% O), 33 (55% O), 43 (85% O), 53 (58% O), 54 (91% O), 57 (38% K), 59 (61% O), 66 (61% O), 70 (62% K), 77 (51% K), 81 (37% O), 81 (80% K), 85 (38% O), 89 (75% O), 90 (81% K), 92 (76% K), 93 (55% K), 94 (46% O), 105 (68% K), 105 (60% K), 106 (66% K), 107 (74% O), 108 (49% K), 111 (40% O), 112 (66% K), 112 (90% O), 118 (53% O), 119 (68% K), 119 (64% O), 120 (74% O), 128 (50% K), 130 (89% K), 134 (61% K), 136 (50% O), 138 (55% K), 138 (68% K), 138 (55% K), 142 (73% K), 150 (73% K), 153 (79% K), 157 (68% K), 158 (83% K), 166 (61% K), 171 (83% K), 173 (89% K), 341 (100% O), 343 (99% O), 347 (99% O), 347 (100% O), 348 (100% O), 351 (100% O), 352 (99% O), 358 (100% O), 382 (76% O), 385 (76% O), 387 (77% O), 387 (75% O), 389 (78% O), 389 (78% O), 389 (78% O), 394 (78% O), 400 (78% O), 402 (81% O), 403 (80% O), 405 (78% O), 885 (89% O), 885 (96% O), 886 (98% O), 886 (98% O), 895 (77% O), 903 (66% O), 903 (66% O), 903 (66% O), 905 (66% O), 905 (70% O), 909 (68% O), 912 (68% O), 927 (66% O), 929 (68% O), 942 (67% O), 953 (69% O). In a polar crystal these are the transverse frequencies.", "Each element's frequency in cm⁻¹, if one of its atoms moved in every primitive cell, all in step, with the other atoms held, as a root mean square over sites and directions: K 121, Cr 564 and O 509. The root mean square of all the frequencies at Γ, with the three acoustic ones as zero, is 444 cm⁻¹."]}, "run_times": {"this_calculation": ["VASP, vdW-DF-cx forces in one displaced cell for Γ phonons, 26 runs (28 atoms, 24 k-points): 3.8 to 11 min each on 16 vCPUs, summing to 2.7 h."]}}